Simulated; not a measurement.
{"formula": "MgNb4VO12", "space_group": "P1", "property": "spontaneous polarisation and its reversal", "method": {"name": "r²SCAN+U (U = 1 eV on V), by the Berry phase along a path from a relaxed non-polar structure, at 0 K", "program": "The DFT code, with our own scripts for that structure, the path, the branch and the barrier", "known_error": "No measurement tests this route's polarisation, but those of 22 ferroelectric phases were typically 28% from the measured ones in our tests."}, "notes": ["The polarisation by this route is the change from the reference, a non-polar structure halfway to the reversed crystal, on the one branch that the Berry phase follows over 11 points of a path from there to the crystal, which are interpolated and not relaxed. It is the charge that this route carries, and one that moves other atoms, or turns whole molecules, can give another size or the opposite sign.", "The components add as vectors along the cell's oblique axes, and so aren't projections.", "The reference was relaxed with its symmetry held, and is given with its own axes, origin and order of sites.", "The shifts of the crystal's sites run from the reference to the crystal, and are measured from the mean of the O atoms.", "The ideal field comes from the path's steepest slope of the energy against the polarisation, with the whole crystal turning over at once. Real crystals switch at far lower fields, by moving the walls between domains, if they don't break down first.", "Of six far references that were found, DFT was given only the two that a learned potential, PET-OMat, chose after relaxing each itself. No value here is the potential's.", "References were sought only in the cell of the crystal's magnetic order. An antipolar order that needs a larger cell wasn't tried, and could lie far lower, even below the crystal.", "Beside a near reference, a far one is taken for the top of the polar well only where a firm path with a low barrier leads to it.", "The remaining notes are on the crystal's structure and ground state.", "In our tests on oxides, the gap in r²SCAN with a U missed measured ones by 0.5 eV on average, and was about as often too wide as too narrow.", "r²SCAN+U can choose the wrong magnetic order, or give one to a crystal that really has none."], "caution": "Some of these results are doubtful; see the notes after them.", "structure": {"cell": {"a": 5.144, "b": 5.516, "c": 7.707, "alpha": 84.37, "beta": 89.74, "gamma": 89.84}, "sites": [["Mg", "1a", 0, 0.0004, -0.0003], ["Nb", "1a", 0.0062, 0.4387, 0.7104], ["Nb", "1a", 0.0103, 0.4079, 0.2345], ["Nb", "1a", 0.5074, 0.9383, 0.7113], ["Nb", "1a", 0.5068, 0.9095, 0.2382], ["V", "1a", 0.5098, 0.5132, 0.0121], ["O", "1a", 0.118, 0.3952, 0.4576], ["O", "1a", 0.1957, 0.0817, 0.7796], ["O", "1a", 0.1991, 0.7046, 0.1333], ["O", "1a", 0.3088, 0.1957, 0.1355], ["O", "1a", 0.3182, 0.5809, 0.7799], ["O", "1a", 0.3958, 0.8981, 0.4614], ["O", "1a", 0.6402, 0.8704, 0.956], ["O", "1a", 0.6855, 0.5759, 0.2507], ["O", "1a", 0.7042, 0.2056, 0.6575], ["O", "1a", 0.8116, 0.7074, 0.6532], ["O", "1a", 0.8262, 0.0775, 0.2429], ["O", "1a", 0.8781, 0.3741, 0.9553]], "relaxed_in": "r²SCAN+U (U = 1 eV on V)", "starting_structure": "a calculated one from the Materials Project"}, "values": {"spontaneous_polarisation_μC_per_cm2": null, "switching_barrier_upper_bound_meV_per_atom": 981, "polar_well_depth_upper_bound_meV_per_atom": 151, "ideal_switching_field_upper_bound_MV_per_cm": 546, "polarisation_by_this_route_μC_per_cm2": 127, "its_components_along_the_axes_μC_per_cm2": {"a": 1.9, "b": -98.4, "c": -71.7}, "quanta_between_branches_μC_per_cm2": {"a": 37.9, "b": 40.6, "c": 56.7}, "shifts_along_the_polarisation_Å": {"Mg": 0.44, "Nb1": 1.66, "Nb2": 0.2, "Nb3": 1.66, "Nb4": 0.18, "V": 0.32, "O1": -0.12, "O2": -0.05, "O3": 0.23, "O4": 0.23, "O5": -0.07, "O6": -0.12, "O7": -0.1, "O8": 0.09, "O9": -0.04, "O10": -0.01, "O11": 0.1, "O12": -0.13}, "reference_band_gap_eV": 0.86, "reference_energy_above_the_crystal_meV_per_atom": 151, "reference_structure": {"space_group": "P-1", "cell": {"a": 5.172, "b": 5.372, "c": 8.463, "alpha": 76.03, "beta": 89.97, "gamma": 89.98}, "sites": [["Mg", "1a", 0, 0, 0], ["Nb", "2i", 0.0096, 0.6595, 0.7529], ["Nb", "2i", 0.4864, 0.1583, 0.7534], ["V", "1e", 0.5, 0.5, 0], ["O", "2i", 0.1128, 0.7106, 0.5582], ["O", "2i", 0.1956, 0.0426, 0.2043], ["O", "2i", 0.2039, 0.3354, 0.8734], ["O", "2i", 0.2848, 0.8373, 0.8777], ["O", "2i", 0.3118, 0.5383, 0.2131], ["O", "2i", 0.3865, 0.2048, 0.5584]]}}, "ground_state": {"method": "r²SCAN+U", "program": "dft", "energy_above_hull_meV_per_atom": 65, "magnetic_order": "antiferromagnetic"}, "notes_on_the_results": {"notes": ["Those differ slightly, which adds to the error of any difference between the runs, and can by itself fail a check.", "The polarisation is given as this route's and not as the crystal's, since a path with a barrier of over 300 meV per atom doesn't show that a field could reverse the crystal.", "The path has a hump, 44% of the way from the crystal to the reference. It may be far smaller or absent on a better path, and another route could be easier. Without the hump, the barrier would be the reference's own height.", "The path has a gap at every point that was calculated.", "The search went on to far references, which take a large shear, or a shift of over 1.2 Å for some atom or 0.56 Å as a root mean square. Their paths' values are printed only for comparison, since a real crystal may well not switch by so long a route.", "A far one, in space group P-1, lies 117 meV per atom above the crystal. Its unrelaxed path's barrier is 148 meV per atom, and it carries 79.9 μC/cm².", "A far one, in space group P-1, lies 41.4 meV per atom below the crystal. It gives no polarisation, since a point on the way to it came out with no gap, or one under 0.15 eV, which in a magnet may be a failing of the calculation.", "A far reference lies below the crystal, so the crystal is at best metastable."]}, "run_times": {"this_property": ["r²SCAN+U relaxation, 7 runs (36 atoms, spin-polarised): from 29 s (48 k-points, 2 steps) to 4.6 min (48 k-points, 15 steps) on 16 vCPUs (AMD EPYC), summing to 12 min.", "r²SCAN+U single point with band energies, 7 runs (36 atoms, spin-polarised): from 54 s (90 k-points, bands at 30 k-points) to 2.4 min (90 k-points, bands at 175 k-points) on 16 vCPUs (AMD EPYC), summing to 12 min.", "r²SCAN+U single point with Berry-phase polarisation, 28 runs (36 atoms, 4×4×4 k-mesh, spin-polarised): 32 s to 2.5 min each on 16 vCPUs, summing to 36 min.", "The learned potential PET-OMat, screening of polarisation-switching paths (36 atoms, 6 paths): 29 s on 4 vCPUs (Intel Xeon).", "r²SCAN+U single point (36 atoms, 112 k-points, spin-polarised): 41 s on 16 vCPUs (AMD EPYC).", "r²SCAN+U single point with Berry-phase polarisation (36 atoms, 4×4×4 k-mesh, spin-polarised): 7.7 min on 16 vCPUs (Intel Xeon).", "r²SCAN+U single point with Berry-phase polarisation, stopped by an error, 5 runs (36 atoms, 4×4×4 k-mesh, spin-polarised): 2.9 to 8.0 min each on 16 vCPUs (AMD EPYC), summing to 21 min.", "Together these used 24 vCPU-hours."]}}